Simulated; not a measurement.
{"formula": "K2EuSiSe5", "space_group": "P2_1/c", "property": "orbital make-up of the electronic states", "method": {"name": "r²SCAN+rVV10, with Löwdin's projections of the states", "program": "our DFT code", "known_error": "In our tests on 61 crystals, our DFT code and VASP agreed within 0.05 eV on a centre and 1 point on a share nine times in ten, but another choice of orbitals often changes a share by 10 to 60% of itself, and typically moves a centre by 0.1 eV, or by 0.3 for an early metal's d and 0.7 for a metal's p."}, "notes": ["Our DFT code projects the states on free atoms' orbitals, made orthogonal by Löwdin's method, and our own script averages over energy, so counts and shares are approximate.", "A shell's centre is the mean energy of the middle 80% of its filled states, over all its element's atoms, and its marks are the means around their 10% and 90% points. Its count includes its share of the bonds, so a formally empty shell has one too.", "Energies are from the valence-band top, and states are counted down to −12 eV, or −17 for K 3p, Eu 5d, Si 3p and Se 4p. A shell may have gaps between its marks, so its centre is a mean and needn't be a level. Weight in a distant band can pull a mark far out, and the centre too.", "The shares of the highest filled and the lowest empty state are means over any states that are degenerate with them. Those within 0.3 eV can differ, since a flatter band nearby can outweigh that state.", "The rest of the states lies in shells that aren't named, such as most elements' outer s, or in no orbital, as between the atoms. Most metals' empty p shells aren't projected on, so their neighbours' counts and shares take in part of that weight.", "The d shell of Eu is wide enough to take in part of the neighbours' states, so its weight in the filled states can be too high.", "These states are calculated without spin–orbit coupling, which would split Eu 4f and Se 4p.", "The remaining notes are on the crystal's structure and ground state.", "r²SCAN can make the volume of a compound of divalent Eu 5% too small.", "r²SCAN puts europium's filled 4f states too high, so the real gap may be much wider than r²SCAN's.", "r²SCAN+rVV10 can choose the wrong magnetic order, or give one to a crystal that really has none."], "caution": "The crystal's structure or ground state is in some doubt; see the notes after the results.", "structure": {"cell": {"a": 11.621, "b": 9.776, "c": 8.822, "beta": 91.28}, "sites": [["K", "4e", 0.0535, 0.1985, 0.0364], ["K", "4e", 0.196, 0.5555, 0.8681], ["Eu", "4e", 0.4855, 0.2308, 0.1004], ["Si", "4e", 0.2525, 0.02, 0.792], ["Se", "4e", 0.0739, 0.5141, 0.1941], ["Se", "4e", 0.2466, 0.6293, 0.496], ["Se", "4e", 0.2868, 0.2406, 0.8531], ["Se", "4e", 0.3997, 0.5393, 0.1376], ["Se", "4e", 0.4151, 0.5629, 0.6652]], "relaxed_in": "r²SCAN+rVV10", "starting_structure": "a measured one from the Crystallography Open Database"}, "values": {"filled_shells": {"K 3p": {"electrons_per_atom": 6.0, "centre_eV": -15.4, "lower_mark_eV": -15.6, "upper_mark_eV": -15.0}, "Eu 5d": {"electrons_per_atom": 1.4, "centre_eV": null, "lower_mark_eV": null, "upper_mark_eV": -2.4}, "Eu 4f": {"electrons_per_atom": 6.9, "centre_eV": -0.1, "lower_mark_eV": -0.2, "upper_mark_eV": 0.0}, "Si 3p": {"electrons_per_atom": 2.3, "centre_eV": null, "lower_mark_eV": null, "upper_mark_eV": -4.5}, "Se 4p": {"electrons_per_atom": 4.6, "centre_eV": -3.82, "lower_mark_eV": -6.5, "upper_mark_eV": -2.4}}, "shares_within_0.3_eV_of_the_valence_band_top_percent": {"Eu 4f": 97, "Se 4p": 2}, "shares_within_0.3_eV_of_the_conduction_band_bottom_percent": {"Se 4p": 73, "Eu 4f": 4, "Si 3p": 3, "Eu 5d": 3, "the rest": 16}, "shares_of_the_highest_filled_state_percent": {"Eu 4f": 96, "Se 4p": 3, "the rest": 1}, "shares_of_the_lowest_empty_state_percent": {"Se 4p": 58, "Eu 4f": 9, "Eu 5d": 4, "Si 3p": 3, "the rest": 26}, "other_spins_edge_below_the_valence_band_top_eV": 1.97, "other_spins_edge_above_the_conduction_band_bottom_eV": 0.03, "top_and_bottom_have_opposite_spins": false}, "ground_state": {"method": "r²SCAN+rVV10", "program": "our DFT code", "energy_above_hull_meV_per_atom": 21, "magnetic_order": "ferromagnetic", "kind_of_order_is_decided_in_this_method": false}, "notes_on_the_results": {"notes": ["Part of Eu 5d lies far down, among the s bands, which pull its lower mark down to −14.6 eV, and can pull its centre too, which comes out at −5.52 eV, so neither is given as a value.", "Part of Si 3p lies far down, among the s bands, which pull its lower mark down to −14.4 eV, and can pull its centre too, which comes out at −7.60 eV, so neither is given as a value.", "The highest energy at which K 3p holds most of the states is −15.05 eV, with no empty range between that and the next filled states.", "The remaining notes are on the crystal's structure and ground state.", "The magnetic order is undecided, since the lowest states are too close to rank with confidence."]}, "run_times": {"this_property": ["Our DFT code, r²SCAN+rVV10 single point with density of states (36 atoms, 36 k-points, 210-point k-mesh for the density of states, spin-polarised): 9.0 min on 16 vCPUs (AMD EPYC)."]}}